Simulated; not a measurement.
{"series": "Dopants on 2.78% of the Se sites of wurtzite CdSe (4.9×10²⁰ cm⁻³)", "what_changes": "the dopant", "about": "These values are gathered from the members' own records, and the series may have further members that aren't given here. A pair of members is compared in the methods that have both. The methods disagree on it if two put it in opposite orders, each by more than any stated margin, and it's otherwise too close to tell if one is within that margin. Signs are counted likewise. A percentage is null where the mean size is within the margin. Agreement between methods doesn't show that they're right.", "quantities": [{"quantity": "free electrons for each dopant, with holes negative", "methods_and_checks": ["Plane-wave PAW calculations in VASP 6.6.1 (our patched build) of ordered supercells with the undoped lattice, on r²SCAN's structures (with rVV10 in a layered host), with no spin–orbit coupling. Our own script unfolds their bands onto the host's."], "members": [{"member": "Cl", "HSE06": 1.0, "r²SCAN": 1.0, "TASK": 1.0, "LAK": 1.0}, {"member": "Br", "HSE06": 1.0, "r²SCAN": 1.0, "TASK": 1.0, "LAK": 1.0}, {"member": "I", "HSE06": 1.0, "r²SCAN": 1.0, "TASK": 1.0, "LAK": 1.0}], "agreement": {"margin": 0.15, "all methods": {"on_each_member's_sign": {"agree": 3, "disagree": 0}, "on_each_pair's_order": {"agree": 0, "disagree": 0, "too_close_to_tell": 3}}, "r²SCAN against HSE06": {"on_each_member's_sign": {"agree": 3, "disagree": 0}, "on_each_pair's_order": {"agree": 0, "disagree": 0, "too_close_to_tell": 3}, "mean_difference": 0.0, "mean_absolute_difference_as_percent_of_the_mean_size": 0.0, "mean_absolute_difference_in_changes_between_members_as_percent_of_their_mean_size": null}, "TASK against HSE06": {"on_each_member's_sign": {"agree": 3, "disagree": 0}, "on_each_pair's_order": {"agree": 0, "disagree": 0, "too_close_to_tell": 3}, "mean_difference": 0.0, "mean_absolute_difference_as_percent_of_the_mean_size": 0.0, "mean_absolute_difference_in_changes_between_members_as_percent_of_their_mean_size": null}, "LAK against HSE06": {"on_each_member's_sign": {"agree": 3, "disagree": 0}, "on_each_pair's_order": {"agree": 0, "disagree": 0, "too_close_to_tell": 3}, "mean_difference": 0.0, "mean_absolute_difference_as_percent_of_the_mean_size": 0.0, "mean_absolute_difference_in_changes_between_members_as_percent_of_their_mean_size": null}}}, {"quantity": "the change in the gap between the host's band edges, at the undoped lattice, in eV", "methods_and_checks": ["Plane-wave PAW calculations in VASP 6.6.1 (our patched build) of ordered supercells with the undoped lattice, on r²SCAN's structures (with rVV10 in a layered host), with no spin–orbit coupling. Our own script unfolds their bands onto the host's. None of these functionals has the carriers' dynamical screening, which narrows a real doped crystal's gap, and only the hybrid has part of their exchange. The gap's narrowing by carriers missed our check: for Si in β-Ga₂O₃ and Zn in GaAs, HSE06 gave only about 12% of that inferred from measurements, and the meta-GGAs about 5%. For 11 isovalent dopants in tetrahedral hosts and In₂O₃, HSE06's change of gap, with the lattice free, always had the measured sign, and a median error of 0.02 eV, or 18% (15 to 34% in the meta-GGAs). It missed our check on the differences between one host's dopants. The array's shape matters. For 147 dopants in two shapes of cell, scaled to one concentration, r²SCAN's change of gap differed by a median of 0.012 eV (28% of it), and for one in ten by over 0.04 eV, or more than its own size. The edges are the host's own, at Γ and at Γ, and each is the mean of any states that the dopant splits, at one k-point of the cell. Its own states, a split-off one or another valley may lie further into the gap."], "members": [{"member": "Cl", "HSE06": -0.068, "r²SCAN": -0.032, "TASK": -0.048, "LAK": -0.039}, {"member": "Br", "HSE06": -0.056, "r²SCAN": -0.018, "TASK": -0.038, "LAK": -0.018}, {"member": "I", "HSE06": -0.034, "r²SCAN": 0.007, "TASK": -0.02, "LAK": 0.012}], "agreement": {"margin": 0.01, "all methods": {"on_each_member's_sign": {"agree": 2, "disagree": 1}, "on_each_pair's_order": {"agree": 2, "disagree": 0, "too_close_to_tell": 1}}, "r²SCAN against HSE06": {"on_each_member's_sign": {"agree": 2, "disagree": 0, "too_close_to_tell": 1}, "on_each_pair's_order": {"agree": 3, "disagree": 0}, "mean_difference": 0.0383, "mean_absolute_difference_as_percent_of_the_mean_size": 72.8, "mean_absolute_difference_in_changes_between_members_as_percent_of_their_mean_size": 14.7}, "TASK against HSE06": {"on_each_member's_sign": {"agree": 3, "disagree": 0}, "on_each_pair's_order": {"agree": 2, "disagree": 0, "too_close_to_tell": 1}, "mean_difference": 0.0173, "mean_absolute_difference_as_percent_of_the_mean_size": 32.9, "mean_absolute_difference_in_changes_between_members_as_percent_of_their_mean_size": 17.6}, "LAK against HSE06": {"on_each_member's_sign": {"agree": 2, "disagree": 1}, "on_each_pair's_order": {"agree": 3, "disagree": 0}, "mean_difference": 0.0377, "mean_absolute_difference_as_percent_of_the_mean_size": 71.5, "mean_absolute_difference_in_changes_between_members_as_percent_of_their_mean_size": 50.0}}}, {"quantity": "the change in the gap once the lattice is free, in eV", "methods_and_checks": ["Plane-wave PAW calculations in VASP 6.6.1 (our patched build) of ordered supercells with the undoped lattice, on r²SCAN's structures (with rVV10 in a layered host), with no spin–orbit coupling. Our own script unfolds their bands onto the host's. None of these functionals has the carriers' dynamical screening, which narrows a real doped crystal's gap, and only the hybrid has part of their exchange. The gap's narrowing by carriers missed our check: for Si in β-Ga₂O₃ and Zn in GaAs, HSE06 gave only about 12% of that inferred from measurements, and the meta-GGAs about 5%. For 11 isovalent dopants in tetrahedral hosts and In₂O₃, HSE06's change of gap, with the lattice free, always had the measured sign, and a median error of 0.02 eV, or 18% (15 to 34% in the meta-GGAs). It missed our check on the differences between one host's dopants. The array's shape matters. For 147 dopants in two shapes of cell, scaled to one concentration, r²SCAN's change of gap differed by a median of 0.012 eV (28% of it), and for one in ten by over 0.04 eV, or more than its own size. The edges are the host's own, at Γ and at Γ, and each is the mean of any states that the dopant splits, at one k-point of the cell. Its own states, a split-off one or another valley may lie further into the gap. To that is added the undoped host's change of gap, in r²SCAN, under the strain that would free the doped cell."], "members": [{"member": "Cl", "HSE06": -0.083, "r²SCAN": -0.047, "TASK": -0.063, "LAK": -0.054}, {"member": "Br", "HSE06": -0.078, "r²SCAN": -0.04, "TASK": -0.06, "LAK": -0.041}, {"member": "I", "HSE06": -0.067, "r²SCAN": -0.026, "TASK": -0.053, "LAK": -0.021}], "agreement": {"margin": 0.01, "all methods": {"on_each_member's_sign": {"agree": 3, "disagree": 0}, "on_each_pair's_order": {"agree": 0, "disagree": 0, "too_close_to_tell": 3}}, "r²SCAN against HSE06": {"on_each_member's_sign": {"agree": 3, "disagree": 0}, "on_each_pair's_order": {"agree": 2, "disagree": 0, "too_close_to_tell": 1}, "mean_difference": 0.0383, "mean_absolute_difference_as_percent_of_the_mean_size": 50.4, "mean_absolute_difference_in_changes_between_members_as_percent_of_their_mean_size": 31.3}, "TASK against HSE06": {"on_each_member's_sign": {"agree": 3, "disagree": 0}, "on_each_pair's_order": {"agree": 0, "disagree": 0, "too_close_to_tell": 3}, "mean_difference": 0.0173, "mean_absolute_difference_as_percent_of_the_mean_size": 22.8, "mean_absolute_difference_in_changes_between_members_as_percent_of_their_mean_size": 37.5}, "LAK against HSE06": {"on_each_member's_sign": {"agree": 3, "disagree": 0}, "on_each_pair's_order": {"agree": 2, "disagree": 0, "too_close_to_tell": 1}, "mean_difference": 0.0373, "mean_absolute_difference_as_percent_of_the_mean_size": 49.1, "mean_absolute_difference_in_changes_between_members_as_percent_of_their_mean_size": 106.2}}}, {"quantity": "the Fermi level's depth into the conduction band, in eV", "methods_and_checks": ["Plane-wave PAW calculations in VASP 6.6.1 (our patched build) of ordered supercells with the undoped lattice, on r²SCAN's structures (with rVV10 in a layered host), with no spin–orbit coupling. Our own script unfolds their bands onto the host's. The rise of the absorption edge, or of the Fermi level over the valence edge, missed our check: for 10 donors in oxides and GaN, HSE06's was always above the measured one, by a median of 0.24 eV, or 82%, and the meta-GGAs' by 0.23 to 0.29 eV. It had the right order in 39 of the 41 pairs of one lab's samples that differ by over 0.05 eV. Between two shapes of cell, for 120 donors and acceptors in r²SCAN, the dopant's effect on the Fermi level differed by a median of 0.006 eV (2% of its depth), and for one in ten by over 0.04 eV (9%). Its effect on the mass differed by under 4% of the mass for nine in ten."], "members": [{"member": "Cl", "HSE06": 1.095, "r²SCAN": 1.071, "TASK": 0.935, "LAK": 0.988}, {"member": "Br", "HSE06": 1.106, "r²SCAN": 1.082, "TASK": 0.945, "LAK": 1.001}, {"member": "I", "HSE06": 1.112, "r²SCAN": 1.087, "TASK": 0.952, "LAK": 1.007}], "agreement": {"margin": 0.03, "all methods": {"on_each_member's_sign": {"agree": 3, "disagree": 0}, "on_each_pair's_order": {"agree": 0, "disagree": 0, "too_close_to_tell": 3}}, "r²SCAN against HSE06": {"on_each_member's_sign": {"agree": 3, "disagree": 0}, "on_each_pair's_order": {"agree": 0, "disagree": 0, "too_close_to_tell": 3}, "mean_difference": -0.0243, "mean_absolute_difference_as_percent_of_the_mean_size": 2.2, "mean_absolute_difference_in_changes_between_members_as_percent_of_their_mean_size": null}, "TASK against HSE06": {"on_each_member's_sign": {"agree": 3, "disagree": 0}, "on_each_pair's_order": {"agree": 0, "disagree": 0, "too_close_to_tell": 3}, "mean_difference": -0.16, "mean_absolute_difference_as_percent_of_the_mean_size": 14.5, "mean_absolute_difference_in_changes_between_members_as_percent_of_their_mean_size": null}, "LAK against HSE06": {"on_each_member's_sign": {"agree": 3, "disagree": 0}, "on_each_pair's_order": {"agree": 0, "disagree": 0, "too_close_to_tell": 3}, "mean_difference": -0.106, "mean_absolute_difference_as_percent_of_the_mean_size": 9.6, "mean_absolute_difference_in_changes_between_members_as_percent_of_their_mean_size": null}}}, {"quantity": "the electrons' optical mass, in free electron masses", "methods_and_checks": ["Plane-wave PAW calculations in VASP 6.6.1 (our patched build) of ordered supercells with the undoped lattice, on r²SCAN's structures (with rVV10 in a layered host), with no spin–orbit coupling. Our own script unfolds their bands onto the host's. The masses missed our check against measured plasma energies: for 10 pairs of host and dopant, HSE06's median error was 32%, and the meta-GGAs' 19 to 34%. In HSE06, Mo in In₂O₃ got no mass, and counts as a miss. P in Ge was within 1%, Sn in In₂O₃ about 10% too light, C in GaAs 45% too heavy, and Nb in SrTiO₃ 65% too light. Two labs' masses for Al in ZnO themselves differ by a factor of 1.8. Between two shapes of cell, for 120 donors and acceptors in r²SCAN, the dopant's effect on the Fermi level differed by a median of 0.006 eV (2% of its depth), and for one in ten by over 0.04 eV (9%). Its effect on the mass differed by under 4% of the mass for nine in ten."], "members": [{"member": "Cl", "HSE06": 0.316, "r²SCAN": 0.337, "TASK": 0.346, "LAK": 0.343}, {"member": "Br", "HSE06": 0.314, "r²SCAN": 0.335, "TASK": 0.343, "LAK": 0.34}, {"member": "I", "HSE06": 0.313, "r²SCAN": 0.334, "TASK": 0.341, "LAK": 0.339}], "agreement": {"margin": 0.03, "all methods": {"on_each_member's_sign": {"agree": 3, "disagree": 0}, "on_each_pair's_order": {"agree": 0, "disagree": 0, "too_close_to_tell": 3}}, "r²SCAN against HSE06": {"on_each_member's_sign": {"agree": 3, "disagree": 0}, "on_each_pair's_order": {"agree": 0, "disagree": 0, "too_close_to_tell": 3}, "mean_difference": 0.021, "mean_absolute_difference_as_percent_of_the_mean_size": 6.7, "mean_absolute_difference_in_changes_between_members_as_percent_of_their_mean_size": null}, "TASK against HSE06": {"on_each_member's_sign": {"agree": 3, "disagree": 0}, "on_each_pair's_order": {"agree": 0, "disagree": 0, "too_close_to_tell": 3}, "mean_difference": 0.029, "mean_absolute_difference_as_percent_of_the_mean_size": 9.2, "mean_absolute_difference_in_changes_between_members_as_percent_of_their_mean_size": null}, "LAK against HSE06": {"on_each_member's_sign": {"agree": 3, "disagree": 0}, "on_each_pair's_order": {"agree": 0, "disagree": 0, "too_close_to_tell": 3}, "mean_difference": 0.0263, "mean_absolute_difference_as_percent_of_the_mean_size": 8.4, "mean_absolute_difference_in_changes_between_members_as_percent_of_their_mean_size": null}}}, {"quantity": "the electrons' optical mass over that of the undoped host's rigid bands with as many, less one, in %", "methods_and_checks": ["Plane-wave PAW calculations in VASP 6.6.1 (our patched build) of ordered supercells with the undoped lattice, on r²SCAN's structures (with rVV10 in a layered host), with no spin–orbit coupling. Our own script unfolds their bands onto the host's. Between two shapes of cell, for 120 donors and acceptors in r²SCAN, the dopant's effect on the Fermi level differed by a median of 0.006 eV (2% of its depth), and for one in ten by over 0.04 eV (9%). Its effect on the mass differed by under 4% of the mass for nine in ten."], "members": [{"member": "Cl", "HSE06": 1.0, "r²SCAN": 2.0, "TASK": 2.0, "LAK": 2.0}, {"member": "Br", "HSE06": 0.0, "r²SCAN": 1.0, "TASK": 1.0, "LAK": 1.0}, {"member": "I", "HSE06": 0.0, "r²SCAN": 1.0, "TASK": 0.0, "LAK": 1.0}], "agreement": {"margin": 8.0, "all methods": {"on_each_member's_sign": {"agree": 0, "disagree": 0, "too_close_to_tell": 3}, "on_each_pair's_order": {"agree": 0, "disagree": 0, "too_close_to_tell": 3}}, "r²SCAN against HSE06": {"on_each_member's_sign": {"agree": 0, "disagree": 0, "too_close_to_tell": 3}, "on_each_pair's_order": {"agree": 0, "disagree": 0, "too_close_to_tell": 3}, "mean_difference": 1.0, "mean_absolute_difference_as_percent_of_the_mean_size": null, "mean_absolute_difference_in_changes_between_members_as_percent_of_their_mean_size": null}, "TASK against HSE06": {"on_each_member's_sign": {"agree": 0, "disagree": 0, "too_close_to_tell": 3}, "on_each_pair's_order": {"agree": 0, "disagree": 0, "too_close_to_tell": 3}, "mean_difference": 0.667, "mean_absolute_difference_as_percent_of_the_mean_size": null, "mean_absolute_difference_in_changes_between_members_as_percent_of_their_mean_size": null}, "LAK against HSE06": {"on_each_member's_sign": {"agree": 0, "disagree": 0, "too_close_to_tell": 3}, "on_each_pair's_order": {"agree": 0, "disagree": 0, "too_close_to_tell": 3}, "mean_difference": 1.0, "mean_absolute_difference_as_percent_of_the_mean_size": null, "mean_absolute_difference_in_changes_between_members_as_percent_of_their_mean_size": null}}}, {"quantity": "the rise of the vertical absorption edge with electrons, at the undoped lattice, in eV", "methods_and_checks": ["Plane-wave PAW calculations in VASP 6.6.1 (our patched build) of ordered supercells with the undoped lattice, on r²SCAN's structures (with rVV10 in a layered host), with no spin–orbit coupling. Our own script unfolds their bands onto the host's. None of these functionals has the carriers' dynamical screening, which narrows a real doped crystal's gap, and only the hybrid has part of their exchange. The rise of the absorption edge, or of the Fermi level over the valence edge, missed our check: for 10 donors in oxides and GaN, HSE06's was always above the measured one, by a median of 0.24 eV, or 82%, and the meta-GGAs' by 0.23 to 0.29 eV. It had the right order in 39 of the 41 pairs of one lab's samples that differ by over 0.05 eV."], "members": [{"member": "Cl", "HSE06": 1.179, "r²SCAN": 1.182, "TASK": 1.03, "LAK": 1.09}, {"member": "Br", "HSE06": 1.202, "r²SCAN": 1.207, "TASK": 1.05, "LAK": 1.123}, {"member": "I", "HSE06": 1.23, "r²SCAN": 1.237, "TASK": 1.074, "LAK": 1.16}], "agreement": {"margin": 0.03, "all methods": {"on_each_member's_sign": {"agree": 3, "disagree": 0}, "on_each_pair's_order": {"agree": 1, "disagree": 0, "too_close_to_tell": 2}}, "r²SCAN against HSE06": {"on_each_member's_sign": {"agree": 3, "disagree": 0}, "on_each_pair's_order": {"agree": 1, "disagree": 0, "too_close_to_tell": 2}, "mean_difference": 0.005, "mean_absolute_difference_as_percent_of_the_mean_size": 0.4, "mean_absolute_difference_in_changes_between_members_as_percent_of_their_mean_size": 7.8}, "TASK against HSE06": {"on_each_member's_sign": {"agree": 3, "disagree": 0}, "on_each_pair's_order": {"agree": 1, "disagree": 0, "too_close_to_tell": 2}, "mean_difference": -0.152, "mean_absolute_difference_as_percent_of_the_mean_size": 12.7, "mean_absolute_difference_in_changes_between_members_as_percent_of_their_mean_size": 13.7}, "LAK against HSE06": {"on_each_member's_sign": {"agree": 3, "disagree": 0}, "on_each_pair's_order": {"agree": 1, "disagree": 0, "too_close_to_tell": 2}, "mean_difference": -0.0793, "mean_absolute_difference_as_percent_of_the_mean_size": 6.6, "mean_absolute_difference_in_changes_between_members_as_percent_of_their_mean_size": 37.3}}}, {"quantity": "the lattice's mean linear strain over the dopants' density, in Å³", "methods_and_checks": ["r²SCAN in VASP 6.6.1 (our patched build): the stress of an ordered supercell, relaxed at the undoped lattice, over the host's stiffness. Against measured lattices, for 17 dopants in Si, Ge, diamond, GaAs, GaSb and two oxides, the median error in the strain over the dopants' density was 0.25 Å³, or 9%, with every sign right, which passed our check. In those oxides, Nb's in SrTiO₃ was 1% too large, and Sn's in In₂O₃ 37% too small. It has no layered host."], "members": [{"member": "Cl", "r²SCAN": 3.71}, {"member": "Br", "r²SCAN": 5.74}, {"member": "I", "r²SCAN": 8.58}]}, {"quantity": "the scattering potential for electrons, in eV Å³", "methods_and_checks": ["Plane-wave PAW calculations in VASP 6.6.1 (our patched build) of ordered supercells with the undoped lattice, on r²SCAN's structures (with rVV10 in a layered host), with no spin–orbit coupling. Our own script unfolds their bands onto the host's. The array folds host states near the conduction edge onto each other, and the dopant's self-consistent potential mixes them. The scattering potential is the root-mean-square matrix element between those that first become nearly level, about 0.98 eV from the edge and 0.45 Å⁻¹ apart, times the cell's volume. Where a second band is nearly level at the same wavevector, the mean includes the element with it too, which may be zero by symmetry. In the Born approximation the rate of scattering between them goes as its square. It isn't a mobility, and says nothing of scattering between other states. It's left out where the dopant mixes them strongly with further levels. It hasn't been checked against measurements."], "members": [{"member": "Cl", "HSE06": 53.0, "r²SCAN": 50.0, "TASK": 59.0, "LAK": 83.0}, {"member": "Br", "HSE06": 38.0, "r²SCAN": 33.0, "TASK": 49.0, "LAK": 54.0}, {"member": "I", "HSE06": 7.0, "r²SCAN": 4.0, "TASK": 26.0, "LAK": 17.0}], "agreement": {"margin": 10.0, "all methods": {"on_each_member's_sign": {"agree": 2, "disagree": 0, "too_close_to_tell": 1}, "on_each_pair's_order": {"agree": 2, "disagree": 0, "too_close_to_tell": 1}}, "r²SCAN against HSE06": {"on_each_member's_sign": {"agree": 2, "disagree": 0, "too_close_to_tell": 1}, "on_each_pair's_order": {"agree": 3, "disagree": 0}, "mean_difference": -3.67, "mean_absolute_difference_as_percent_of_the_mean_size": 11.2, "mean_absolute_difference_in_changes_between_members_as_percent_of_their_mean_size": 4.3}, "TASK against HSE06": {"on_each_member's_sign": {"agree": 2, "disagree": 0, "too_close_to_tell": 1}, "on_each_pair's_order": {"agree": 2, "disagree": 0, "too_close_to_tell": 1}, "mean_difference": 12.0, "mean_absolute_difference_as_percent_of_the_mean_size": 36.7, "mean_absolute_difference_in_changes_between_members_as_percent_of_their_mean_size": 28.3}, "LAK against HSE06": {"on_each_member's_sign": {"agree": 2, "disagree": 0, "too_close_to_tell": 1}, "on_each_pair's_order": {"agree": 3, "disagree": 0}, "mean_difference": 18.7, "mean_absolute_difference_as_percent_of_the_mean_size": 57.1, "mean_absolute_difference_in_changes_between_members_as_percent_of_their_mean_size": 43.5}}}]}